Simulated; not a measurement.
{"formula": "ThNi2Sn2", "space_group": "P4/nmm", "property": "band gap", "method": {"name": "HSE06, without phonons or spin–orbit coupling", "program": "dft", "known_error": "In our tests HSE06 closed several narrow gaps, of up to 0.3 eV, and an optical one of 0.75 eV. A zero can also be false where the real crystal has a lower symmetry."}, "structure": {"origin_choice": 2, "cell": {"a": 4.424, "c": 10.057}, "sites": [["Th", "2c", 0.25, 0.25, 0.2328], ["Ni", "2a", 0.75, 0.25, 0], ["Ni", "2c", 0.25, 0.25, 0.6271], ["Sn", "2b", 0.75, 0.25, 0.5], ["Sn", "2c", 0.25, 0.25, 0.8748]], "relaxed_in": "r²SCAN", "starting_structure": "a calculated one from the Materials Project"}, "values": {"band_gap_eV": 0.0, "band_gap_with_spin_orbit_eV": null}, "ground_state": {"method": "r²SCAN", "program": "dft", "energy_above_hull_meV_per_atom": 0, "band_gap_eV": 0.0, "band_gap_with_spin_orbit_eV": 0.0, "magnetic_order": "none"}, "notes_on_the_results": {"notes": ["HSE06 with spin–orbit coupling wasn't run, since so plain a metal would have no gap with it either."]}, "run_times": {"this_property": ["HSE06 single point with band energies (10 atoms, 72 k-points, bands at 6 k-points): 2.3 min on 16 vCPUs (AMD EPYC)."]}}